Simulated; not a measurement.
{"formula": "SrCaMg2Sn2", "space_group": "P-3m1", "property": "Mössbauer parameters", "of": {"nucleus": "119Sn"}, "method": {"name": "r²SCAN", "program": "dft", "known_error": "In our tests its isomer shifts missed 27 measured ones by 0.12 mm/s on average, and its splittings were typically a quarter off, and too large for tin(II)."}, "notes": ["The parameters are for atoms at rest. Velocities are for the γ ray of 23.87 keV. The splitting has the sign of eQVzz, for the excited level's tabulated quadrupole moment Q of −132 mb (Stone, IAEA, INDC(NDS)-0833, 2021).", "The isomer shift is against CaSnO₃ or SnO₂, from the density at the nucleus by a straight line that is fitted to the measured shifts of 27 sites. How well it ranks similar crystals hasn't been tested.", "Spin–orbit coupling is left out, which can move the gradients at and beside Sn. In our tests it moved some heavy elements' by next to nothing, and Bi's in Bi₂Se₃ by over half."], "values": {"sites": {"Sn": {"isomer_shift_mm_per_s": 1.77, "quadrupole_splitting_mm_per_s": -0.19, "Vzz_1e21_V_per_m2": 2.27, "asymmetry": 0, "Vzz_axis": "along c"}}}, "structure": {"cell": {"a": 4.942, "c": 8.063}, "sites": [["Sr", "1a", 0, 0, 0], ["Ca", "1b", 0, 0, 0.5], ["Mg", "2d", "1/3", "2/3", 0.3095], ["Sn", "2d", "1/3", "2/3", 0.7322]], "relaxed_in": "r²SCAN", "starting_structure": "a calculated one from the Alexandria database"}, "ground_state": {"method": "r²SCAN", "program": "dft", "energy_above_hull_meV_per_atom": 51, "magnetic_order": "none"}, "notes_on_the_results": {"notes": ["By Löwdin's projections, Sn's valence shell holds 1.49 s and 3.93 p electrons, of which the p orbital along the axis of Vzz holds 1.31 electrons, and the two across it 1.31 each on average. These counts move charge from anions to cations, so they compare only between sites with like neighbours, and to about 0.03 electron. In our tests an imbalance of under 0.2 electron followed the gradient poorly. In a few test crystals an s electron was worth about +3.6 mm/s of shift, and a p electron −0.4."]}, "run_times": {"this_property": ["r²SCAN single point with electric field gradients (6 atoms, 2,890 k-points): 7 s on 16 vCPUs (AMD EPYC).", "r²SCAN single point with electric field gradients (6 atoms, 1,352 k-points): 11 s on 4 vCPUs (AMD EPYC).", "r²SCAN single point (6 atoms, 600 k-points): 17 s on 4 vCPUs (Intel Xeon).", "Together these used 3.7 vCPU-minutes."]}}